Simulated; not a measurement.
{"formula": "Cr2GaN", "space_group": "P6_3/mmc", "property": "a calculation that gave no result", "of": {"calculation": "the Raman spectrum"}, "method": {"name": "the Raman spectrum, for the crystal as relaxed in r²SCAN", "program": "dft"}, "notes": ["The remaining notes are on the crystal's structure and ground state.", "r²SCAN can give a metal moments that are too large, or that the real one lacks, and can choose the wrong order."], "caution": "The crystal's structure or ground state is in some doubt; see the notes after the results.", "structure": {"cell": {"a": 2.881, "c": 12.941}, "sites": [["Cr", "4f", "1/3", "2/3", 0.5898], ["Ga", "2c", "1/3", "2/3", 0.25], ["N", "2a", 0, 0, 0]], "relaxed_in": "r²SCAN", "starting_structure": "a calculated one from the Materials Project"}, "ground_state": {"method": "r²SCAN", "program": "dft", "energy_above_hull_meV_per_atom": 32, "magnetic_order": "antiferromagnetic"}, "notes_on_the_results": {"notes": ["The electrons, or their response, did not reach self-consistency.", "The remaining notes are on the crystal's structure and ground state.", "In its magnetic order, a distortion strains the crystal by up to 3.0% and shifts atoms by up to 0.06 Å, which is averaged out in the structure that is given."]}, "run_times": {"this_calculation": ["r²SCAN finite-difference Γ-point phonons with their ground state, with its SCF unconverged, 2 runs (16 atoms, 468 k-points, spin-polarised): 29 to 44 min each on 16 vCPUs (AMD EPYC)."]}}